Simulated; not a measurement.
{"material": "amorphous SiO₂/largely crystalline HfO₂ with an oxide layer of 75% In and 25% Ta", "family": "dipole layers between amorphous silica and largely crystalline hafnia", "design": {"dopant": "Ta", "codopant": "In", "share": 75}, "added_cations_1e14_per_cm2": {"In": 5.44, "Ta": 1.81}, "method": "Learned potentials made this structure. NEP89 quenched the two films, and PET-MAD relaxed them, and then, with every mass set to 25 u, melted the middle of the stack at 5000 K, held it at 3200 K for 4.5 ps, cooled it to 1400 K in 9 ps and then to 100 K, and relaxed it. r²SCAN at 500 eV (PAW, Γ point, dipole correction) then relaxed it for up to 12 steps, towards 0.12 eV/Å. Atoms tagged 0 stayed where the potentials put them, and those tagged 2 moved as one body. The undoped stacks' and crystalline oxides' values were calculated beforehand in the DFT code, with the same PAW files. A threshold shift is the vacuum step of a blank, which is the same stack with a layer of HfO₂, less this stack's.", "check_against_measurements": "This method missed its check: for six elements, differences between mean shifts were 0.32 V off, where 0.25 was allowed and predicting no change gives 0.44. That supports a large change's direction, and not its size. The other quantities are unchecked. No measured shift was compared for In.", "limits": "There is no silicon channel, gate metal or fixed charge, and the layer was put at the interface by hand. The potentials have no explicit long-range electrostatics. PET-MAD's energies favour large dipoles more than r²SCAN's do, so it probably exaggerates differences between layers. The slab's free faces can set its gap. The melt's height is fixed by an assumed volume for each oxide, which the added thickness mostly repeats.", "note": "This is one small glass. Its step scatters from glass to glass by 0.6 to 1.2 V, depending on the layer, so only the mean of many is a prediction. A state's shares are as the DFT code divides it among the atoms, and another division would give other shares.", "zero_of_the_shifts": "The blank only adds HfO₂ to HfO₂, which should shift nothing, yet its vacuum step lies 0.26 ± 0.05 V from that of the stack with no layer, for an unknown cause. So the zero of these shifts is unsure by about that much, and those from the blank were mostly more negative than the measured ones. This layer's mean shift is negative from the blank and positive from the stack with no layer, so the calculation doesn't show which way it moves a threshold.", "threshold_shift_of_all_cells_V": {"mean": -0.159, "standard_error": 0.066, "cells": 127, "mean_from_the_stack_with_no_layer": 0.106}, "r2SCAN": {"vacuum_step_hafnia_less_silica_eV": -1.525, "slab_gap_eV": 3.003, "highest_filled_state_shares": {"O": 0.95, "Si": 0.0, "Hf": 0.04, "Ta": 0.0, "In": 0.01}, "lowest_empty_state_shares": {"O": 0.46, "Si": 0.0, "Hf": 0.1, "Ta": 0.1, "In": 0.33}, "threshold_shift_V": 0.186, "largest_force_left_eV_per_angstrom": 0.315, "dopants": {"In": {"effective_coordination_number": 4.89, "oxygen_bond_angstrom": 2.14, "share_of_its_oxygens_on_Si": 0.65, "share_of_its_oxygens_on_Hf": 0.54}, "Ta": {"effective_coordination_number": 4.85, "oxygen_bond_angstrom": 1.929, "share_of_its_oxygens_on_Si": 0.1, "share_of_its_oxygens_on_Hf": 0.9}}, "Si_O_Si_bridges": 39, "oxygens_on_one_Si": 18, "O_O_bonds": 0}, "structure_from_the_learned_potentials": {"cell_angstrom": [10.5, 10.5, 30.0], "elements": "O Si O O O O Si O O O Si O O O Si O O Si O Si O Si O O O Si O Si Si O Si Si O O O O Si O O O O O Si O O O O O Si Si Si Si O O O O O O O O Si O O Si Si Si O O Si O Si O Hf O O O Hf Hf Hf O O O Hf Hf O O O Hf Hf O O Hf O O O O Hf O O Hf Hf Hf O O O O O O Hf O Hf O O O O O Hf O Hf Hf O Hf O Hf O O O O O O Hf O Hf O O O O O Hf Hf O O O O O O O Ta In O O O In O In Ta O O In In In O O O O O", "tags": "1010111101100101101110101000101111011100001000010010101001000001011011002222222111221221121211111221122211222111212121212121212122112212121112111111111111111111111111", "positions_angstrom": [[4.26, 0.998, 11.13], [9.276, 6.598, 9.172], [9.1, 9.139, 14.122], [2.996, 5.014, 5.454], [7.895, 2.28, 11.624], [4.206, 9.854, 13.262], [7.754, 6.307, 11.997], [8.575, 9.325, 16.737], [1.563, 6.036, 7.185], [8.598, 6.46, 10.63], [9.92, 7.807, 13.659], [9.256, 2.443, 7.739], [2.486, 1.594, 9.179], [2.929, 7.996, 14.671], [8.118, 1.306, 7.628], [8.55, 10.242, 11.053], [4.479, 4.887, 12.785], [5.619, 5.34, 8.726], [3.147, 1.708, 13.356], [3.029, 0.448, 10.207], [6.253, 6.926, 12.088], [3.418, 9.474, 7.708], [2.093, 5.596, 14.001], [8.483, 7.932, 8.653], [2.725, 0.538, 15.677], [4.455, 5.193, 6.157], [5.246, 6.572, 5.795], [1.819, 4.564, 6.522], [4.422, 0.875, 12.721], [4.248, 5.209, 7.815], [1.948, 1.052, 14.345], [0.391, 3.071, 10.553], [0.344, 7.252, 14.868], [10.044, 1.61, 10.389], [0.328, 7.123, 9.118], [3.637, 7.133, 11.576], [6.396, 1.628, 14.83], [1.124, 2.442, 14.582], [0.644, 3.569, 9.026], [4.739, 2.2, 7.872], [10.146, 8.079, 6.744], [4.772, 8.794, 7.133], [7.992, 9.59, 15.248], [6.522, 4.073, 8.206], [7.016, 1.912, 6.594], [3.622, 9.763, 9.311], [6.17, 6.789, 8.253], [1.931, 10.173, 11.125], [5.922, 2.996, 7.115], [5.887, 7.631, 6.88], [8.334, 1.228, 10.461], [8.675, 8.676, 7.228], [0.389, 8.205, 12.403], [8.685, 10.321, 7.276], [1.682, 3.016, 11.486], [0.257, 4.085, 6.419], [2.465, 3.141, 7.043], [9.792, 4.024, 11.284], [2.119, 8.528, 7.562], [7.323, 1.287, 9.043], [10.026, 3.853, 7.872], [3.101, 0.407, 6.976], [5.366, 3.873, 5.855], [4.853, 6.107, 11.692], [0.922, 7.451, 7.624], [8.572, 3.623, 12.291], [2.23, 6.284, 16.624], [9.201, 5.213, 8.273], [1.921, 6.755, 15.065], [5.229, 5.345, 10.281], [3.167, 1.871, 7.723], [7.318, 8.254, 6.39], [9.589, 2.451, 23.016], [8.234, 9.454, 24.476], [2.984, 5.95, 24.486], [8.234, 5.95, 24.478], [9.602, 5.949, 23.009], [6.933, 4.198, 24.115], [9.602, 9.452, 23.008], [3.619, 3.483, 15.391], [6.655, 5.832, 15.391], [6.399, 10.465, 19.622], [1.687, 7.7, 24.116], [6.939, 7.701, 24.107], [3.919, 0.495, 18.556], [8.176, 0.714, 22.526], [5.784, 2.452, 24.544], [8.398, 4.593, 15.538], [0.028, 6.491, 17.613], [2.926, 4.193, 22.535], [10.443, 4.941, 16.155], [1.68, 0.702, 24.123], [0.799, 8.261, 17.207], [4.133, 9.673, 20.822], [3.861, 5.202, 19.874], [9.12, 0.692, 18.97], [10.205, 9.718, 17.902], [0.532, 2.451, 24.546], [5.455, 4.198, 22.731], [6.666, 7.308, 16.888], [2.921, 0.812, 20.372], [4.35, 5.951, 23.014], [0.206, 4.198, 22.733], [5.794, 5.956, 24.536], [7.053, 2.634, 20.205], [6.873, 5.189, 19.858], [2.938, 7.703, 22.532], [5.454, 0.705, 22.732], [4.338, 2.452, 23.023], [1.864, 2.8, 17.712], [0.287, 2.944, 16.341], [4.925, 3.202, 17.988], [5.795, 9.449, 24.537], [7.682, 0.648, 14.91], [5.465, 7.702, 22.72], [6.671, 3.208, 15.031], [6.933, 0.703, 24.115], [4.958, 6.193, 17.362], [4.349, 9.452, 23.015], [0.224, 1.967, 19.161], [2.976, 2.454, 24.504], [8.195, 7.629, 20.304], [8.177, 4.192, 22.527], [5.418, 3.725, 19.765], [0.543, 5.954, 24.54], [1.652, 2.493, 20.516], [2.983, 9.454, 24.488], [4.267, 2.428, 20.876], [0.206, 0.705, 22.732], [2.925, 0.714, 22.537], [3.674, 2.141, 16.904], [8.812, 2.999, 16.517], [1.681, 4.198, 24.122], [8.226, 2.452, 24.495], [9.316, 5.96, 20.909], [0.217, 7.701, 22.723], [8.467, 6.305, 17.033], [8.189, 7.703, 22.522], [7.942, 0.792, 20.487], [8.524, 4.161, 20.314], [6.581, 7.932, 19.026], [0.542, 9.448, 24.539], [1.45, 5.811, 19.05], [5.097, 8.916, 17.172], [5.775, 1.487, 13.306], [9.479, 2.338, 20.935], [8.756, 6.748, 13.222], [3.344, 6.318, 18.289], [10.445, 10.242, 11.824], [8.838, 9.418, 20.938], [9.922, 3.86, 18.891], [0.168, 1.031, 17.115], [2.571, 8.551, 12.558], [9.079, 3.717, 13.814], [1.977, 4.464, 20.547], [5.008, 9.402, 19.048], [5.256, 1.055, 15.851], [7.411, 4.739, 12.183], [4.359, 9.55, 15.373], [5.153, 4.654, 14.765], [2.481, 3.813, 13.209], [9.562, 7.839, 18.93], [3.526, 7.938, 19.018], [1.22, 0.15, 19.502], [1.107, 10.437, 13.593], [6.65, 8.644, 15.228]]}, "structure_after_r2SCAN": {"cell_angstrom": [10.5, 10.5, 30.0], "elements": "O Si O O O O Si O O O Si O O O Si O O Si O Si O Si O O O Si O Si Si O Si Si O O O O Si O O O O O Si O O O O O Si Si Si Si O O O O O O O O Si O O Si Si Si O O Si O Si O Hf O O O Hf Hf Hf O O O Hf Hf O O O Hf Hf O O Hf O O O O Hf O O Hf Hf Hf O O O O O O Hf O Hf O O O O O Hf O Hf Hf O Hf O Hf O O O O O O Hf O Hf O O O O O Hf Hf O O O O O O O Ta In O O O In O In Ta O O In In In O O O O O", "tags": "1010111101100101101110101000101111011100001000010010101001000001011011002222222111221221121211111221122211222111212121212121212122112212121112111111111111111111111111", "positions_angstrom": [[4.294, 1.023, 11.017], [9.276, 6.598, 9.172], [8.812, 9.193, 13.901], [2.996, 5.014, 5.454], [7.856, 2.168, 11.669], [4.122, 9.814, 13.03], [7.688, 6.194, 11.951], [8.107, 9.04, 16.459], [1.563, 6.036, 7.185], [8.554, 6.333, 10.586], [9.705, 7.871, 13.502], [9.256, 2.443, 7.739], [2.486, 1.594, 9.179], [2.686, 7.972, 14.395], [8.118, 1.306, 7.628], [8.478, 10.174, 10.9], [4.393, 4.971, 12.825], [5.619, 5.34, 8.726], [3.049, 1.626, 13.153], [3.027, 0.454, 10.176], [6.212, 6.853, 11.987], [3.418, 9.474, 7.708], [1.697, 5.648, 13.644], [8.483, 7.932, 8.653], [2.408, 0.519, 15.411], [4.455, 5.193, 6.157], [5.246, 6.572, 5.795], [1.819, 4.564, 6.522], [4.379, 0.863, 12.6], [4.248, 5.209, 7.815], [1.764, 1.029, 14.01], [0.361, 3.045, 10.555], [0.074, 7.337, 14.764], [9.983, 1.603, 10.335], [0.328, 7.123, 9.118], [3.601, 7.087, 11.378], [6.114, 1.689, 14.844], [0.964, 2.436, 14.084], [0.644, 3.569, 9.026], [4.739, 2.2, 7.872], [10.146, 8.079, 6.744], [4.772, 8.794, 7.133], [7.642, 9.592, 14.988], [6.522, 4.073, 8.206], [7.016, 1.912, 6.594], [3.622, 9.763, 9.311], [6.17, 6.789, 8.253], [1.892, 10.154, 11.027], [5.922, 2.996, 7.115], [5.887, 7.631, 6.88], [8.281, 1.197, 10.44], [8.675, 8.676, 7.228], [0.214, 8.165, 12.248], [8.685, 10.321, 7.276], [1.733, 3.004, 11.34], [0.257, 4.085, 6.419], [2.465, 3.141, 7.043], [9.808, 3.879, 11.498], [2.119, 8.528, 7.562], [7.323, 1.287, 9.043], [10.026, 3.853, 7.872], [3.101, 0.407, 6.976], [5.366, 3.873, 5.855], [4.802, 6.067, 11.639], [0.922, 7.451, 7.624], [8.522, 3.466, 12.424], [1.86, 6.261, 16.309], [9.201, 5.213, 8.273], [1.634, 6.762, 14.77], [5.216, 5.247, 10.271], [3.167, 1.871, 7.723], [7.318, 8.254, 6.39], [8.836, 2.536, 22.62], [7.482, 9.539, 24.081], [2.231, 6.035, 24.091], [7.481, 6.035, 24.082], [8.849, 6.034, 22.614], [6.18, 4.283, 23.72], [8.849, 9.536, 22.612], [3.284, 3.534, 15.096], [6.495, 5.97, 15.177], [5.811, 10.457, 19.411], [0.934, 7.785, 23.721], [6.186, 7.786, 23.712], [3.334, 0.555, 18.2], [7.423, 0.799, 22.13], [5.032, 2.537, 24.149], [8.008, 4.613, 15.759], [-0.304, 6.644, 17.258], [2.173, 4.278, 22.14], [10.016, 4.94, 15.888], [0.927, 0.787, 23.728], [0.549, 8.419, 16.96], [3.412, 9.746, 20.441], [3.247, 5.162, 19.558], [8.528, 0.767, 18.466], [9.851, 9.796, 17.587], [-0.221, 2.536, 24.15], [4.702, 4.283, 22.336], [6.378, 7.485, 16.628], [2.216, 0.918, 19.992], [3.597, 6.036, 22.618], [-0.547, 4.283, 22.337], [5.041, 6.041, 24.14], [6.43, 2.664, 19.88], [6.216, 5.171, 19.405], [2.186, 7.788, 22.136], [4.701, 0.79, 22.336], [3.585, 2.537, 22.627], [1.252, 2.82, 17.13], [-0.192, 2.851, 15.658], [4.342, 3.284, 17.669], [5.042, 9.534, 24.142], [7.412, 0.704, 14.937], [4.712, 7.787, 22.324], [6.365, 3.257, 15.199], [6.18, 0.788, 23.719], [4.528, 6.166, 16.845], [3.596, 9.537, 22.62], [-0.492, 2.202, 18.527], [2.223, 2.538, 24.109], [7.758, 7.778, 19.901], [7.424, 4.276, 22.132], [4.791, 3.722, 19.479], [-0.21, 6.039, 24.144], [1.033, 2.574, 19.922], [2.23, 9.538, 24.092], [3.596, 2.414, 20.508], [-0.547, 0.79, 22.337], [2.172, 0.799, 22.141], [3.163, 2.141, 16.605], [8.596, 3.107, 16.937], [0.928, 4.283, 23.727], [7.473, 2.537, 24.1], [8.62, 6.069, 20.565], [-0.536, 7.786, 22.327], [8.079, 6.249, 17.054], [7.436, 7.788, 22.127], [7.415, 0.878, 20.055], [7.868, 4.258, 19.987], [6.17, 7.98, 18.681], [-0.211, 9.533, 24.143], [1.05, 6.072, 18.663], [4.706, 8.938, 16.904], [5.65, 1.561, 13.267], [8.834, 2.407, 20.506], [8.624, 6.73, 13.157], [2.984, 6.266, 17.981], [10.366, 10.181, 11.618], [8.347, 9.555, 20.558], [9.677, 4.249, 19.008], [-0.408, 1.01, 16.461], [2.466, 8.461, 12.311], [8.85, 3.37, 14.026], [1.077, 4.578, 20.124], [4.406, 9.504, 18.743], [4.89, 1.102, 15.735], [7.424, 4.634, 12.275], [4.068, 9.565, 15.104], [4.832, 4.834, 14.972], [2.467, 3.866, 13.042], [9.239, 7.982, 18.627], [3.242, 7.854, 18.749], [0.564, 0.324, 18.943], [0.878, 10.386, 13.391], [6.237, 8.753, 14.876]]}, "run_times": ["melt and quench of 2 cells with the learned potential PET-MAD, 64 runs (166 atoms): 2,047 to 6,101 s each on 4 vCPUs (AMD EPYC, Intel Xeon).", "r²SCAN relaxation, 128 runs (166 atoms): 127 to 1,337 s each on 16 vCPUs (AMD EPYC, Intel Xeon).", "HSE06 single point, 4 runs (166 atoms): 655 to 1,292 s each on 16 vCPUs (AMD EPYC, Intel Xeon)."]}